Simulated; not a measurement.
{"formula": "Mo3Se2S4", "space_group": "P-6m2", "property": "Raman spectrum", "method": {"name": "harmonic modes at Γ, from force constants by displacements in r²SCAN+rVV10, and Born charges and Raman tensors by perturbation theory in r²SCAN, with Placzek's formula for a powder's areas at 532 nm and 300 K, off resonance", "program": "The DFT code, with our own scripts for the modes, their symmetries and their areas", "known_error": "In our tests on 40 insulators, half of 110 measured Raman lines were met within 1.4%, and nine in ten within 7%; the line of largest area was the one that is measured strongest in 8 of 10 crystals (whose spectra we took from memory), and no efficiency was set against a measured one."}, "notes": ["Strongest means of largest area. Widths aren't calculated, and a narrow line may stand taller.", "Only a few kinds of bond are examined in naming a mode's motion, so it may also stretch others.", "Polar modes are given at their transverse frequencies, with only the Raman area that is scattered within about 15 cm⁻¹ of those. Their longitudinal and oblique waves scatter at other frequencies, and are left out of the lines, the total and the shares.", "Stability away from Γ wasn't calculated."], "caution": "Some of these results are doubtful; see the notes after them.", "structure": {"cell": {"a": 3.214, "c": 19.584}, "sites": [["Mo", "1a", 0, 0, 0], ["Mo", "2h", "1/3", "2/3", 0.3269], ["Se", "2h", "1/3", "2/3", 0.0863], ["S", "2g", 0, 0, 0.2481], ["S", "2g", 0, 0, 0.4057]], "relaxed_in": "r²SCAN+rVV10", "starting_structure": "a calculated one from the Alexandria database"}, "values": {"lines_allowed_by_symmetry": 12, "strongest_line_cm-1": 377, "strongest_line_percent_of_area": 39, "strongest_line_efficiency_1e-9_per_cm_per_sr": 1800, "total_efficiency_1e-9_per_cm_per_sr": 4600, "lines": [{"frequency_cm-1": 6, "symmetry": "E″", "area_percent_of_strongest": null, "kinetic_energy_and_motion": "Mo 60%, S 40%"}, {"frequency_cm-1": 24, "symmetry": "E′", "area_percent_of_strongest": null, "kinetic_energy_and_motion": "Mo 48%, Se 35%, S 18%"}, {"frequency_cm-1": 41, "symmetry": "A1′", "area_percent_of_strongest": null, "kinetic_energy_and_motion": "Mo 61%, S 39%"}, {"frequency_cm-1": 172, "symmetry": "E″", "area_percent_of_strongest": "<1", "kinetic_energy_and_motion": "Se 100%"}, {"frequency_cm-1": 248, "symmetry": "A1′", "area_percent_of_strongest": 90, "kinetic_energy_and_motion": "Se 100%; stretches Mo–Se"}, {"frequency_cm-1": 280, "symmetry": "E″", "area_percent_of_strongest": "<1", "kinetic_energy_and_motion": "S 100%; stretches Mo–S"}, {"frequency_cm-1": 281, "symmetry": "E′", "area_percent_of_strongest": "<1", "kinetic_energy_and_motion": "S 100%; stretches Mo–S"}, {"frequency_cm-1": 294, "symmetry": "E′", "area_percent_of_strongest": 11, "kinetic_energy_and_motion": "Mo 62%, Se 38%; stretches Mo–Se"}, {"frequency_cm-1": 377, "symmetry": "E″", "area_percent_of_strongest": "<1", "kinetic_energy_and_motion": "S 60%, Mo 40%; stretches Mo–S"}, {"frequency_cm-1": 377, "symmetry": "E′", "area_percent_of_strongest": 100, "kinetic_energy_and_motion": "S 60%, Mo 40%; stretches Mo–S"}, {"frequency_cm-1": 411, "symmetry": "A1′", "area_percent_of_strongest": 53, "kinetic_energy_and_motion": "S 100%; stretches Mo–S"}, {"frequency_cm-1": 466, "symmetry": "A1′", "area_percent_of_strongest": "<1", "kinetic_energy_and_motion": "S 61%, Mo 39%; stretches Mo–S"}], "optical_modes_by_where_symmetry_allows_them": {"Raman": "4A1′ + 4E″", "infrared": "4A2″", "Raman and infrared": "4E′"}, "mean_electronic_permittivity": 11.64}, "ground_state": {"method": "r²SCAN+rVV10", "program": "dft", "energy_above_hull_meV_per_atom": 20, "magnetic_order": "none"}, "notes_on_the_results": {"notes": ["Its lines under 50 cm⁻¹ aren't counted among the strongest, in the shares or in the efficiencies. They lie close to the laser's own line, and their areas go nearly as the inverse square of an unsure frequency. As calculated, and in percent of the strongest line above 50 cm⁻¹, those areas are 120 at 6, 14 at 24 and 8 at 41 cm⁻¹.", "The line at 248 cm⁻¹ is 90% as strong as the strongest, so a small error could make them change places.", "For the three strongest lines above 50 cm⁻¹, the sites with at least 15% of the kinetic energy are: Mo2 (40%), S2 (30%) and S1 (30%) in the E′ line at 377 cm⁻¹; Se (100%) in the A1′ line at 248 cm⁻¹; S1 (52%) and S2 (48%) in the A1′ line at 411 cm⁻¹. An element's sites are numbered in the structure's order.", "With a least direct gap of only 0.94 eV in r²SCAN+rVV10, the Raman strengths are rough, and in our test a gap of 1.2 eV gave ZnO the wrong strongest line. They grow fast as a gap narrows, so any error in the gap shows in them, and a laser of 2.33 eV that is near the real gap, or above it, gives other strengths, by resonance.", "The lowest frequency is too near zero to tell whether the crystal would distort, since for such a vibration a real one under 20 cm⁻¹ can't be told from an imaginary one.", "The remaining notes are on the crystal's structure and ground state.", "In a separate calculation of its elastic constants at 0 K, a strain lowered the structure's energy, so it came out mechanically unstable. These values are for it undistorted.", "At its size, the gap in r²SCAN+rVV10 is typically 20 to 40% too narrow, by our tests, and can be under half the real one."]}, "run_times": {"this_property": ["r²SCAN+rVV10 finite-difference Γ-point phonons with their ground state (9 atoms, 200 k-points): 37 s on 16 vCPUs (AMD EPYC).", "r²SCAN DFPT permittivity and Born charges with their ground state (9 atoms, 200 k-points, further k-points of its own for the field's response): 17 s on 16 vCPUs (AMD EPYC).", "r²SCAN DFPT Raman tensors and χ⁽²⁾ with their ground state (9 atoms, 98 k-points, 507-point k-mesh for the density and further k-points of its own for the field's response): 3.4 min on 16 vCPUs (Intel Xeon).", "Together these used 68 vCPU-minutes."]}}